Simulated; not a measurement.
{"formula": "TbFeO3", "space_group": "Pnma", "property": "the electronic and static permittivities, Born charges and optical vibrations at Γ", "method": {"name": "the dielectric response, starting from the crystal as relaxed in PBE", "program": "our DFT code", "run_in": "PBE", "as_run": ["Our DFT code calculated the response to a field and the vibrations at Γ by perturbation theory in PBE, for the relaxed crystal, in its magnetic order."], "by_quantity": ["birefringence: PBE, of the electrons alone, at long wavelengths; in size", "refractive index: PBE, of the electrons alone, at long wavelengths"], "in_general": "Perturbation theory gives the electronic permittivity and, except in most magnets, the Born charges. Where it can't take the ground state's functional, another stands in. Harmonic vibrations give the ions' part. Against measurements, r²SCAN's electronic permittivity was typically 5% off (HSE06's 2%), at worst 31% high or 66% low, and the top frequency 3%. Across 120 crystals, r²SCAN's static permittivity was typically 4% off below 20, and 21% above. Our DFT code gives the electrons' response and force constants. A repeat uses VASP. Our own scripts take slopes where runs give only forces or Berry phases, impose symmetry and sum rules, find the modes, and apply Gonze and Lee's formulas.", "caveats": ["In our tests r²SCAN's ε∞ was 7% above measurement in GaAs, but 29% in Cu₂O, whose band edge has d states.", "Our PAW files hold the 4f electrons of Tb in the core, as those of a trivalent ion, so its 4f moments and levels are left out unless a method treats that shell by name."]}, "notes": ["Our DFT code calculated the response to a field and the vibrations at Γ by perturbation theory in PBE, for the relaxed crystal, in its magnetic order."], "caution": "Some of these results are doubtful; see the notes after them.", "values": {"electronic_permittivity": 11.43, "static_permittivity": 53.2, "refractive_index": 3.381, "birefringence": 0.201, "lowest_optical_vibration_at_Γ_in_cm⁻¹": 69, "highest_vibration_at_Γ_without_the_longitudinal_shift_in_cm⁻¹": 545, "highest_vibration_at_Γ_with_the_longitudinal_shift_in_cm⁻¹": 545}, "structure": {"cell": {"a": 5.672, "b": 7.653, "c": 5.306}, "sites": [["Tb", "4c", 0.072, 0.25, 0.4799], ["Fe", "4a", 0, 0, 0], ["O", "4c", 0.462, 0.25, 0.6107], ["O", "8d", 0.1945, 0.5567, 0.6942]], "relaxed_in": "PBE", "starting_structure": "a measured one from the Crystallography Open Database"}, "notes_on_the_results": {"notes": ["Electronic permittivity ε∞, with the ions held: 11.98 along a, 11.69 along b and 10.63 along c, with a mean of 11.43. Well below the gap and above the vibrations, the mean gives a refractive index of 3.381, and the birefringence is 0.201. In PBE, whose gaps are usually too narrow, the least direct gap is only 0.58 eV, so the index and the figures that follow from it may be too large. In our tests r²SCAN's ε∞ was 7% above measurement in GaAs, but 29% in Cu₂O, whose band edge has d states.", "Born charges in e, as means over directions: Tb +3.91 (principal values +3.66, +3.75 and +4.33), Fe +5.03, O1 −3.00 (principal values −3.91, −2.95 and −2.13), O2 −2.97 (principal values −3.99, −2.56 and −2.36).", "Static permittivity, with the ions free and the cell held: 56.4 along a, 53.5 along b and 49.6 along c, with a mean of 53.2. Of the 41.7 that the ions add to the mean, 8.31 comes from the vibration at 186 cm⁻¹ (kinetic energy 53% Fe and 40% O), 6.83 from that at 145 cm⁻¹ (63% O, 26% Fe and 11% Tb) and 6.51 from that at 204 cm⁻¹ (66% O, 17% Fe and 16% Tb). The lowest vibration that adds 0.1 or more is at 91 cm⁻¹ (72% Tb and 25% Fe), and adds 0.69. The polar vibrations' mean frequency, weighted by what each adds and taken over inverse squares, is 184 cm⁻¹.", "Optical vibrations at Γ, without the longitudinal shift, run from 69 to 545 cm⁻¹, and number 57. The lowest one's kinetic energy is 78% Tb, 11% Fe and 11% O, and the highest one's 100% O. With the field that a long polar wave brings, the polar vibrations reach 539 cm⁻¹ at most, so the highest frequency is still the 545 of one that isn't polar."], "on_the_method": {"caveats": ["In PBE, whose gaps are usually too narrow, the least direct gap is only 0.58 eV, so the index and the figures that follow from it may be too large."]}}, "run_times": {"this_calculation": ["Our DFT code, PBE DFPT Γ-point phonons, permittivity and Born charges with their ground state (20 atoms, 180 k-points, 960-point k-mesh for the field's response in a reduced basis, spin-polarised): 50 min on 16 vCPUs (AMD EPYC)."]}}